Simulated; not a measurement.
{"formula": "NiRhTeO6", "space_group": "P4_2nm", "property": "Bader charges", "method": {"name": "r²SCAN+U (U = 2.4 eV on Ni), with Bader's analysis of the density", "program": "our DFT code", "known_error": "In our tests on over 100 crystals, our DFT code's and VASP's mean charges of an element differed by 0.01 e in the median, and by about 0.3 e at most, in perchlorates, where our DFT code's match a calculation with all the electrons."}, "notes": ["A Bader charge is not an oxidation state: in a salt it's usually smaller, and in an alloy it also counts how the atoms share the space.", "Our own script averages the atoms' charges, and gives any maximum of the density on a bond between two like atoms of a non-metal or metalloid to those atoms.", "The values leave out spin–orbit coupling.", "The remaining notes are on the crystal's structure and ground state.", "The magnetic orders were compared without spin–orbit coupling, which is strong on Rh, and can change which is lowest.", "r²SCAN+U can choose the wrong magnetic order, or give one to a crystal that really has none."], "caution": "The crystal's structure or ground state is in some doubt; see the notes after the results.", "structure": {"cell": {"a": 4.571, "c": 9.202}, "sites": [["Ni", "2a", 0, 0, 0], ["Rh", "2a", 0, 0, 0.3333], ["Te", "2a", 0, 0, 0.667], ["O", "4c", 0.1907, 0.1907, 0.5031], ["O", "4c", 0.1962, 0.1962, 0.8298], ["O", "4c", 0.2003, 0.2003, 0.1677]], "relaxed_in": "r²SCAN+U (U = 2.4 eV on Ni)", "starting_structure": "a calculated one from the Alexandria database"}, "values": {"mean_charges_e": {"Ni": 1.43, "Rh": 1.71, "Te": 3.35, "O": -1.08}, "mean_basin_volumes_Å3": {"Ni": 8.2, "Rh": 10.8, "Te": 9.0, "O": 11.4}}, "ground_state": {"method": "r²SCAN+U", "program": "our DFT code", "energy_above_hull_meV_per_atom": 20, "magnetic_order": "ferromagnetic", "kind_of_order_is_decided_in_this_method": false}, "notes_on_the_results": {"notes": ["The remaining notes are on the crystal's structure and ground state.", "The magnetic order is undecided, since the lowest states are too close to rank with confidence.", "The gap depends on the order: in r²SCAN+U and on the same k-points, another state, with opposed spins and no net moment, has a gap that is 0.07 eV wider.", "The crystal has moments on Rh, which has no U, and in our tests on such compounds so narrow a gap in r²SCAN+U was typically a seventh of HSE06's."]}, "run_times": {"this_property": ["Our DFT code, r²SCAN+U single point with Bader charges (18 atoms, 200 k-points, spin-polarised): 2.0 min on 4 vCPUs (AMD EPYC)."]}}